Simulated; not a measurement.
{"material": "amorphous SiO₂/largely crystalline HfO₂ with an oxide layer of 75% Yb and 25% Be", "family": "dipole layers between amorphous silica and largely crystalline hafnia", "design": {"dopant": "Be", "codopant": "Yb", "share": 75}, "added_cations_1e14_per_cm2": {"Be": 1.81, "Yb": 5.44}, "method": "Learned potentials made this structure. NEP89 quenched the two films, and PET-MAD relaxed them, and then, with every mass set to 25 u, melted the middle of the stack at 5000 K, held it at 3200 K for 4.5 ps, cooled it to 1400 K in 9 ps and then to 100 K, and relaxed it. r²SCAN in VASP at 420 eV (PAW, Γ point, dipole correction) then relaxed it for up to 12 steps, towards 0.12 eV/Å. Atoms tagged 0 stayed where the potentials put them, and those tagged 2 moved as one body. A threshold shift is the vacuum step of a blank, which is the same stack with a layer of HfO₂, less this stack's. The learned potential is poor for open 4f shells, so it melted Lu in place of Yb, and only the DFT relaxation tells the two apart. There Yb is trivalent, with its 4f electrons held in the core, so their levels are left out of the gap. Our DFT code has no PAW file of Eu, Gd or Yb with 4f in the core, so VASP calculated these cells. The undoped ones are our DFT code's.", "check_against_measurements": "This method missed its check: for six elements, differences between mean shifts were 0.32 V off, where 0.25 was allowed and predicting no change gives 0.44. That supports a large change's direction, and not its size. The other quantities are unchecked. No measured shift was compared for Be. No measured shift was compared for Yb.", "limits": "There is no silicon channel, gate metal or fixed charge, and the layer was put at the interface by hand. The potentials have no explicit long-range electrostatics. PET-MAD's energies favour large dipoles more than r²SCAN's do, so it probably exaggerates differences between layers. The slab's free faces can set its gap. The melt's height is fixed by an assumed volume for each oxide, which the added thickness mostly repeats.", "note": "This is one small glass. Its step scatters from glass to glass by 0.6 to 1.2 V, depending on the layer, so only the mean of many is a prediction. A state's shares are of its weight inside VASP's PAW spheres, and another division would give other shares.", "zero_of_the_shifts": "The blank only adds HfO₂ to HfO₂, which should shift nothing, yet its vacuum step lies 0.26 ± 0.05 V from that of the stack with no layer, for an unknown cause. So the zero of these shifts is unsure by about that much, and those from the blank were mostly more negative than the measured ones.", "threshold_shift_of_all_cells_V": {"mean": -0.31, "standard_error": 0.082, "cells": 125, "mean_from_the_stack_with_no_layer": -0.051}, "r2SCAN": {"vacuum_step_hafnia_less_silica_eV": -1.981, "slab_gap_eV": 3.941, "highest_filled_state_shares": {"Si": 0.01, "O": 0.94, "Hf": 0.0, "Yb": 0.06, "Be": 0.0}, "lowest_empty_state_shares": {"Si": 0.0, "O": 0.15, "Hf": 0.83, "Yb": 0.02, "Be": 0.0}, "threshold_shift_V": 0.501, "largest_force_left_eV_per_angstrom": 1.064, "dopants": {"Be": {"effective_coordination_number": 3.26, "oxygen_bond_angstrom": 1.593, "share_of_its_oxygens_on_Si": 0.14, "share_of_its_oxygens_on_Hf": 0.86}, "Yb": {"effective_coordination_number": 5.13, "oxygen_bond_angstrom": 2.207, "share_of_its_oxygens_on_Si": 0.38, "share_of_its_oxygens_on_Hf": 0.69}}, "Si_O_Si_bridges": 42, "oxygens_on_one_Si": 11, "O_O_bonds": 0}, "structure_from_the_learned_potentials": {"cell_angstrom": [10.5, 10.5, 29.0], "elements": "Si O Si O O O O O O Si O O Si O O O Si O O O Si O O O Si O O O O O Si O Si Si Si Si Si Si O O O O O Si Si O O O Si O O Si O Si Si O O Si O Si O O O O Si O O O O O Si O O Hf O O O O O O O O Hf Hf O Hf O O Hf O O O O O O O O O Hf Hf Hf Hf Hf Hf Hf O Hf O O O O O Hf Hf Hf Hf O O O Hf O O O Hf O O O Hf O O O O O Hf Hf O O O O Hf O Hf O O O O Yb O O O O Yb Be Yb Yb O O Yb O Yb Be O O", "tags": "0010100110000100011111110000010100001110001101101101011001100100011011102112212211121121212121122212121112211112112122112222112222121221121212211111111111111111111", "positions_angstrom": [[4.132, 8.754, 6.102], [2.688, 8.373, 5.401], [9.568, 8.61, 12.622], [7.721, 10.191, 6.464], [6.363, 6.486, 12.126], [3.812, 10.216, 6.71], [1.936, 1.716, 6.221], [4.966, 2.104, 10.354], [5.888, 8.807, 10.818], [5.612, 3.394, 6.814], [0.353, 2.418, 8.311], [10.269, 0.332, 6.817], [8.254, 7.881, 8.638], [9.356, 2.887, 10.498], [8.756, 3.938, 8.073], [3.432, 5.638, 8.521], [9.342, 2.672, 8.904], [3.551, 7.841, 9.902], [1.825, 4.883, 15.994], [7.077, 3.98, 10.554], [4.272, 8.849, 10.928], [4.606, 4.618, 10.95], [7.632, 5.589, 14.834], [1.398, 6.249, 10.102], [0.407, 1.832, 6.772], [3.043, 1.366, 8.49], [9.001, 9.326, 8.621], [4.945, 4.82, 6.391], [0.233, 7.231, 5.722], [9.52, 5.377, 11.058], [9.237, 6.753, 6.16], [1.077, 5.943, 12.715], [8.638, 3.799, 6.446], [2.546, 6.866, 9.146], [3.883, 5.871, 6.966], [1.753, 7.31, 6.248], [0.342, 6.292, 11.326], [8.528, 4.092, 11.248], [3.75, 10.318, 10.574], [9.83, 2.774, 5.945], [2.514, 5.866, 6.07], [5.71, 3.415, 8.418], [9.914, 10.2, 12.592], [0.386, 0.582, 13.51], [7.04, 8.724, 6.244], [8.314, 3.94, 12.848], [8.637, 3.007, 15.303], [8.46, 1.379, 8.426], [5.539, 3.633, 10.075], [7.962, 8.466, 12.503], [4.424, 7.41, 6.99], [7.111, 7.055, 15.069], [5.634, 8.903, 5.44], [2.254, 1.867, 12.7], [8.588, 4.324, 14.392], [9.16, 6.843, 7.783], [8.917, 5.226, 5.733], [3.572, 1.341, 10.061], [7.901, 7.364, 10.1], [3.354, 1.25, 6.922], [6.888, 8.104, 7.766], [10.347, 7.852, 11.444], [7.098, 3.296, 6.149], [4.581, 2.198, 6.41], [8.854, 0.055, 7.576], [2.453, 1.965, 11.104], [3.837, 9.346, 15.003], [1.863, 7.658, 7.867], [5.669, 7.414, 14.636], [3.22, 2.68, 13.649], [6.979, 7.74, 11.385], [8.114, 7.74, 5.498], [9.186, 1.42, 23.545], [3.994, 0.226, 16.299], [5.481, 4.861, 19.185], [6.377, 1.417, 23.595], [9.187, 4.922, 23.543], [8.073, 8.475, 19.88], [1.447, 3.168, 21.784], [3.942, 8.418, 23.546], [5.361, 7.105, 17.594], [7.799, 6.444, 18.251], [1.471, 8.297, 18.218], [10.481, 10.167, 23.172], [0.352, 3.064, 17.658], [4.257, 3.268, 19.541], [3.937, 1.425, 23.541], [3.028, 3.29, 17.964], [7.814, 1.419, 22.072], [1.016, 8.087, 16.173], [3.978, 6.668, 21.586], [5.444, 8.436, 19.726], [9.193, 8.42, 23.546], [5.296, 1.542, 19.295], [7.863, 8.076, 16.02], [3.934, 4.922, 23.547], [6.376, 4.918, 23.597], [3.972, 3.175, 21.586], [9.282, 3.128, 19.435], [5.231, 6.669, 23.172], [6.882, 8.337, 18.169], [2.566, 4.92, 22.07], [1.547, 4.891, 18.174], [9.398, 6.557, 19.493], [4.302, 6.694, 19.38], [6.697, 3.169, 21.783], [10.484, 6.669, 23.168], [0.389, 10.152, 17.825], [0.316, 6.55, 18.008], [0.069, 1.44, 19.602], [2.804, 7.112, 14.261], [9.223, 3.168, 21.589], [0.944, 6.485, 14.67], [1.601, 1.402, 18.237], [7.814, 4.919, 22.072], [4.315, 10.138, 19.494], [9.226, 10.167, 21.588], [1.128, 4.919, 23.594], [7.708, 3.416, 18.15], [9.427, 10.194, 19.454], [1.127, 1.418, 23.599], [6.383, 8.42, 23.598], [6.7, 10.168, 21.78], [5.227, 3.169, 23.17], [10.098, 4.903, 14.67], [2.82, 1.4, 19.902], [6.702, 6.67, 21.786], [5.234, 10.167, 23.17], [1.45, 10.169, 21.784], [3.977, 10.166, 21.589], [2.868, 6.63, 17.89], [9.227, 6.67, 21.586], [5.188, 1.847, 16.249], [2.57, 8.42, 22.072], [2.563, 1.419, 22.073], [2.31, 1.505, 16.218], [2.882, 4.981, 19.899], [1.453, 6.671, 21.778], [10.02, 8.018, 14.088], [10.477, 3.168, 23.172], [0.056, 8.404, 19.648], [7.819, 8.419, 22.073], [1.134, 8.417, 23.595], [2.88, 8.39, 19.858], [10.346, 0.587, 15.032], [3.903, 8.236, 12.377], [9.765, 9.306, 16.038], [5.504, 10.007, 17.657], [4.548, 5.022, 14.778], [1.97, 0.267, 13.168], [2.928, 10.114, 17.962], [3.681, 3.325, 15.596], [3.426, 8.499, 13.801], [4.499, 5.856, 12.688], [0.262, 2.918, 15.473], [8.097, 4.877, 20.06], [0.634, 2.214, 13.191], [4.067, 6.722, 15.927], [8.232, 10.063, 17.738], [6.83, 1.461, 17.794], [7.136, 4.884, 18.77], [8.063, 1.334, 19.856], [0.072, 4.739, 19.614]]}, "structure_after_r2SCAN": {"cell_angstrom": [10.5, 10.5, 29.0], "elements": "Si O Si O O O O O O Si O O Si O O O Si O O O Si O O O Si O O O O O Si O Si Si Si Si Si Si O O O O O Si Si O O O Si O O Si O Si Si O O Si O Si O O O O Si O O O O O Si O O Hf O O O O O O O O Hf Hf O Hf O O Hf O O O O O O O O O Hf Hf Hf Hf Hf Hf Hf O Hf O O O O O Hf Hf Hf Hf O O O Hf O O O Hf O O O Hf O O O O O Hf Hf O O O O Hf O Hf O O O O Yb O O O O Yb Be Yb Yb O O Yb O Yb Be O O", "tags": "0010100110000100011111110000010100001110001101101101011001100100011011102112212211121121212121122212121112211112112122112222112222121221121212211111111111111111111", "positions_angstrom": [[4.132, 8.754, 6.102], [2.688, 8.373, 5.401], [9.568, 8.442, 12.634], [7.721, 10.191, 6.464], [6.248, 6.275, 11.867], [3.812, 10.216, 6.71], [1.936, 1.716, 6.221], [5.006, 1.992, 10.332], [5.877, 8.809, 10.989], [5.612, 3.394, 6.814], [0.353, 2.418, 8.311], [10.269, 0.332, 6.817], [8.254, 7.881, 8.638], [9.349, 2.834, 10.496], [8.756, 3.938, 8.073], [3.432, 5.638, 8.521], [9.342, 2.672, 8.904], [3.628, 7.825, 9.826], [1.904, 4.65, 15.803], [7.046, 3.914, 10.552], [4.237, 8.821, 10.929], [4.49, 4.458, 10.873], [7.76, 5.747, 14.5], [1.404, 6.24, 10.088], [0.407, 1.832, 6.772], [3.043, 1.366, 8.49], [9.001, 9.326, 8.621], [4.945, 4.82, 6.391], [0.233, 7.231, 5.722], [9.486, 5.337, 10.983], [9.237, 6.753, 6.16], [1.064, 5.867, 12.653], [8.638, 3.799, 6.446], [2.546, 6.866, 9.146], [3.883, 5.871, 6.966], [1.753, 7.31, 6.248], [0.32, 6.221, 11.278], [8.51, 4.039, 11.21], [3.715, 10.286, 10.582], [9.83, 2.774, 5.945], [2.514, 5.866, 6.07], [5.71, 3.415, 8.418], [9.612, 10.07, 12.552], [0.169, 0.541, 13.311], [7.04, 8.724, 6.244], [8.352, 3.856, 12.795], [8.648, 3.053, 15.248], [8.46, 1.379, 8.426], [5.527, 3.538, 10.05], [7.94, 7.976, 12.732], [4.424, 7.41, 6.99], [7.337, 7.303, 14.376], [5.634, 8.903, 5.44], [2.024, 1.849, 12.525], [8.608, 4.359, 14.309], [9.16, 6.843, 7.783], [8.917, 5.226, 5.733], [3.577, 1.301, 10.033], [7.897, 7.423, 10.127], [3.354, 1.25, 6.922], [6.888, 8.104, 7.766], [10.286, 7.782, 11.386], [7.098, 3.296, 6.149], [4.581, 2.198, 6.41], [8.854, 0.055, 7.576], [2.409, 1.98, 10.977], [3.853, 9.091, 14.926], [1.863, 7.658, 7.867], [5.746, 7.418, 14.288], [2.857, 2.696, 13.578], [6.882, 7.592, 11.349], [8.114, 7.74, 5.498], [9.496, 1.257, 23.244], [4.203, 0.039, 16.096], [5.752, 4.699, 18.906], [6.687, 1.254, 23.294], [9.497, 4.759, 23.242], [8.355, 8.319, 19.588], [1.757, 3.006, 21.483], [4.252, 8.255, 23.245], [5.622, 6.956, 17.371], [8.089, 6.34, 17.924], [1.733, 8.14, 17.978], [10.791, 10.004, 22.871], [0.564, 2.868, 17.457], [4.533, 3.108, 19.249], [4.247, 1.262, 23.24], [3.283, 3.155, 17.684], [8.124, 1.256, 21.772], [1.196, 7.96, 15.991], [4.288, 6.505, 21.286], [5.737, 8.288, 19.445], [9.503, 8.257, 23.245], [5.569, 1.4, 18.98], [7.95, 8.184, 15.612], [4.244, 4.759, 23.246], [6.686, 4.755, 23.296], [4.282, 3.012, 21.286], [9.562, 2.957, 19.157], [5.541, 6.506, 22.871], [7.162, 8.162, 17.864], [2.876, 4.757, 21.77], [1.801, 4.722, 17.943], [9.665, 6.403, 19.205], [4.571, 6.546, 19.107], [7.007, 3.006, 21.482], [10.794, 6.506, 22.867], [0.658, 10.008, 17.61], [0.596, 6.377, 17.768], [0.344, 1.274, 19.387], [2.926, 6.844, 14.146], [9.533, 3.005, 21.288], [1.062, 6.336, 14.627], [1.842, 1.218, 18.007], [8.124, 4.756, 21.771], [4.633, 9.982, 19.224], [9.536, 10.004, 21.287], [1.437, 4.756, 23.293], [7.949, 3.235, 17.917], [9.692, 10.048, 19.193], [1.437, 1.255, 23.298], [6.693, 8.257, 23.297], [7.01, 10.005, 21.479], [5.536, 3.006, 22.869], [10.147, 4.865, 14.598], [3.111, 1.274, 19.627], [7.012, 6.507, 21.485], [5.544, 10.004, 22.87], [1.76, 10.006, 21.483], [4.287, 10.003, 21.288], [3.129, 6.459, 17.622], [9.537, 6.507, 21.285], [5.378, 1.691, 15.967], [2.879, 8.257, 21.771], [2.873, 1.256, 21.772], [2.559, 1.276, 16.034], [3.169, 4.809, 19.629], [1.763, 6.508, 21.477], [10.184, 7.94, 14.03], [10.787, 3.005, 22.871], [0.326, 8.241, 19.371], [8.129, 8.256, 21.772], [1.444, 8.254, 23.294], [3.174, 8.205, 19.589], [10.31, 0.561, 14.881], [3.76, 8.136, 12.29], [9.941, 9.236, 15.892], [5.767, 9.862, 17.376], [4.706, 4.854, 14.609], [1.738, 0.228, 12.912], [3.198, 9.951, 17.769], [3.79, 3.162, 15.415], [3.449, 8.269, 13.731], [4.439, 5.644, 12.597], [0.302, 2.876, 15.297], [8.379, 4.742, 19.75], [0.374, 2.153, 12.926], [4.403, 6.612, 15.702], [8.485, 9.937, 17.491], [7.07, 1.331, 17.443], [7.392, 4.697, 18.49], [8.35, 1.178, 19.59], [0.34, 4.575, 19.358]]}, "run_times": ["melt and quench of 2 cells with the learned potential PET-MAD, 64 runs (163 atoms): 3,358 to 9,322 s each on 4 vCPUs (AMD EPYC).", "r²SCAN relaxation in VASP, 128 runs (163 atoms): 1,114 to 22,033 s each on 16 vCPUs (AMD EPYC, Intel Xeon).", "HSE06 single point in VASP, 4 runs (163 atoms): 1,211 to 2,397 s each on 16 vCPUs (AMD EPYC, Intel Xeon)."]}